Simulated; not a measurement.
{"formula": "NaPd3Si2", "space_group": "Imm2", "property": "Seebeck coefficient against doping and temperature", "of": {"carriers": "electrons"}, "method": {"name": "Boltzmann equation at a constant relaxation time, on r²SCAN's bands with spin–orbit coupling", "program": "The DFT code and BoltzTraP2 26.3.1", "known_error": "In our tests on six undoped semimetals at 300 K, it had the wrong sign in four, and missed the measured coefficients by 9 to 177 μV/K. In later tests with the DFT code on ScAs and WSi₂, whose bands overlap by over 1 eV, it had the right signs, and missed their small coefficients by up to 7 μV/K. Our only test on a doped crystal whose bands overlap by over 0.1 eV in r²SCAN was Cu₃SbSe₄, which is really a semiconductor, and there it missed measured coefficients by up to 340 μV/K."}, "notes": ["Each mass is that of one parabolic band with as many electrons and the same conductivity or Seebeck coefficient. Those are of the electrons alone, and count the undoped crystal's own among them.", "The values without an axis are for grains of all orientations side by side.", "While one sign of carrier conducts, the coefficient depends on how the relaxation time changes with energy, and not on its length. The second set of values has scattering in proportion to the density of states, which in doped crystals missed measurements by more, nearly always falling short, and sometimes had the wrong sign. Among undoped semimetals it had the measured sign in CoSi, NbP, NbAs, TaAs and ScAs, but on r²SCAN's bands not in Fe₂VAl.", "Doping only moves the Fermi level in the static crystal's bands, which is crude at 10²¹ per cm³. Phonon drag and polarons are left out, and whether the crystal can be so doped or so heated isn't calculated."], "caution": "Some of these results are doubtful; see the notes after them.", "structure": {"cell": {"a": 7.06, "b": 9.747, "c": 5.695}, "sites": [["Na", "2a", 0, 0, 0], ["Na", "2b", 0, 0.5, 0.4355], ["Pd", "4c", 0.2159, 0, 0.4843], ["Pd", "8e", 0.2008, 0.2494, 0.2281], ["Si", "4d", 0, 0.1906, 0.5551], ["Si", "4d", 0, 0.3453, 0.9216]], "relaxed_in": "r²SCAN", "starting_structure": "a calculated one from the Materials Project"}, "values": {"net_doping_per_cm3": [1e+18, 1e+19, 1e+20, 1e+21], "seebeck_coefficient_microvolt_per_K": {"300 K": [-9, -9, -9, -6], "600 K": [-14, -14, -14, -11], "900 K": [-18, -18, -18, -15]}, "seebeck_coefficient_with_scattering_by_density_of_states_microvolt_per_K": {"300 K": [-13, -13, -12, -2], "600 K": [-17, -17, -16, -6], "900 K": [-20, -20, -19, -9]}, "seebeck_coefficient_by_axis_microvolt_per_K": {"a": {"300 K": [-17, -17, -17, -12], "600 K": [-32, -32, -31, -23], "900 K": [-40, -40, -40, -32]}, "b": {"300 K": [-10, -10, -10, -8], "600 K": [-16, -16, -16, -14], "900 K": [-22, -22, -22, -18]}, "c": {"300 K": [0, 0, 0, 2], "600 K": [3, 3, 3, 6], "900 K": [5, 5, 5, 6]}}, "conductivity_over_relaxation_time_1e18_per_ohm_m_s": {"300 K": [190, 190, 200, 210], "600 K": [200, 200, 200, 210], "900 K": [190, 190, 200, 210]}, "conductivity_over_relaxation_time_by_axis_1e18_per_ohm_m_s": {"a": {"300 K": [170, 170, 180, 210], "600 K": [170, 170, 180, 200], "900 K": [170, 170, 170, 200]}, "b": {"300 K": [210, 210, 210, 240], "600 K": [210, 210, 210, 230], "900 K": [210, 210, 210, 230]}, "c": {"300 K": [200, 200, 200, 200], "600 K": [200, 200, 200, 200], "900 K": [200, 200, 200, 190]}}, "undoped_seebeck_coefficient_microvolt_per_K": {"300 K": -9, "600 K": -14, "900 K": -18}, "undoped_seebeck_coefficient_with_scattering_by_density_of_states_microvolt_per_K": {"300 K": -13, "600 K": -17, "900 K": -20}, "undoped_seebeck_coefficient_by_axis_microvolt_per_K": {"a": {"300 K": -17, "600 K": -32, "900 K": -40}, "b": {"300 K": -10, "600 K": -16, "900 K": -22}, "c": {"300 K": 0, "600 K": 3, "900 K": 5}}, "undoped_conductivity_over_relaxation_time_1e18_per_ohm_m_s": {"300 K": 190, "600 K": 200, "900 K": 190}, "undoped_conductivity_over_relaxation_time_by_axis_1e18_per_ohm_m_s": {"a": {"300 K": 170, "600 K": 170, "900 K": 170}, "b": {"300 K": 210, "600 K": 210, "900 K": 210}, "c": {"300 K": 200, "600 K": 200, "900 K": 200}}, "undoped_carriers_of_each_sign_per_cm3": {"300 K": 1.2e+21, "600 K": 1.3e+21, "900 K": 1.4e+21}, "fermi_level_above_the_conduction_band_bottom_eV": {"300 K": [0.39, 0.39, 0.4, 0.47], "600 K": [0.39, 0.39, 0.4, 0.47], "900 K": [0.39, 0.39, 0.4, 0.47]}, "conductivity_mass_in_electron_masses": {"300 K": [0.3, 0.3, 0.31, 0.35], "600 K": [0.32, 0.32, 0.33, 0.37], "900 K": [0.36, 0.36, 0.36, 0.41]}, "seebeck_mass_in_electron_masses": {"300 K": [1.1, 1.1, 1.1, 0.83], "600 K": [1.0, 1.0, 1.0, 0.87], "900 K": [1.0, 1.0, 1.0, 0.91]}, "highest_power_factor_over_relaxation_time_1e10_W_per_m_K2_s": {"300 K": 1.5, "600 K": 4.0, "900 K": 6.6}, "doping_at_that_power_factor_per_cm3": {"300 K": 3e+19, "600 K": 1e+17, "900 K": 1e+17}, "seebeck_coefficient_at_that_power_factor_microvolt_per_K": {"300 K": -9, "600 K": -14, "900 K": -18}, "overlap_of_these_bands_eV": 0.91}, "ground_state": {"method": "r²SCAN", "program": "dft", "energy_above_hull_meV_per_atom": 0, "magnetic_order": "none"}, "notes_on_the_results": {"notes": ["The undoped crystal's own electrons and holes change the coefficient by 10 μV/K or more up to 10²¹ per cm³ at 300 K, up to 10²¹ at 600 K and up to 10²¹ at 900 K, and the second set's often at heavier doping and lower temperature too. Those values hang on the overlap, and on giving electrons and holes the same relaxation time. HSE06 gives these bands no gap.", "The bands have an overlap of 0.91 eV, against an overlap of 0.89 eV without spin–orbit coupling. A narrow gap or an overlap can change much with the method, and these results with it.", "Within 0.3 eV of their bottom, the conduction bands have minima at a point near k = (0, 0, 0.31) (2 valleys), at a point near k = (0.43, 0.5, 0.5) (4 valleys, in one spin–orbit branch, 0.02 eV higher), at a point near k = (0.43, 0.5, 0.5) (4 valleys, in one spin–orbit branch, 0.05 eV higher), at a point near k = (0.39, 0.18, 0) (4 valleys, in one spin–orbit branch, 0.14 eV higher) and further off at other points. Here k is in the reciprocal axes of the conventional cell. Valleys with a barrier of under 15 meV between them count as one. Where the coupling parts the spins, a valley that is named for a point may lie beside it.", "BoltzTraP2 interpolated the bands from 763 k-points that symmetry leaves distinct, and misses further points in and around the overlap by about 7 meV.", "If the real crystal has a gap, even HSE06 may leave it too narrow or closed, since the structure was relaxed without one, which can move the bonds that set it.", "The undoped values hang on the overlap, and the coefficient above all on the assumption that electrons and holes have the same relaxation time.", "The highest power factor is sought among the dopings of 10¹⁷ to 10²¹ per cm³ that give the coefficient the carriers' own sign, and leave the Fermi level within 0.5 eV of the overlap. At 600 and 900 K it is still rising at one of those limits. At 300, 600 and 900 K its coefficient is under 100 μV/K in size, so the carriers' own conduction of heat would leave a poor thermoelectric."]}, "run_times": {"this_property": ["r²SCAN+SOC single point with band energies, 4 runs (12 atoms, 288 k-points): from 43 s (bands at 38 k-points) to 4.8 min (bands at 238 k-points) on 16 vCPUs, summing to 8.5 min.", "BoltzTraP2, band interpolation and Boltzmann transport (12 atoms, 18 bands, 763 irreducible k-points): 21 s on 4 vCPUs (AMD EPYC).", "BoltzTraP2, band interpolation and search for valleys (12 atoms, 18 bands, 763 irreducible k-points): 14 s on 4 vCPUs (AMD EPYC).", "Together these used 2.3 vCPU-hours."]}}